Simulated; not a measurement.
{"formula": "La2Ni4Zn5", "space_group": "Fmmm", "property": "electric field gradients and quadrupole couplings", "method": {"name": "r²SCAN", "program": "our DFT code", "known_error": "In our tests on 74 crystals, 83 quadrupole couplings of various elements lay typically 10% from the measured ones, and within 25% four times in five, though small ones can be far off."}, "notes": ["The gradients are for atoms at rest. Vzz is the tensor's principal value of largest size. A coupling is the size of eQVzz/h, for the isotope's tabulated quadrupole moment Q (Stone, IAEA, INDC(NDS)-0833, 2021). A site's number counts its element's sites in the structure's order.", "The gradient at Ni is less sure than the known error says. In our repeats of gradients over 0.3 × 10²¹ V/m² that passed our other checks, our DFT code's and VASP's sizes differed by over a quarter at 17 of 48 sites of Ni and 12 of 44 of Ir, against 4% of all others."], "caution": "Some of these results are doubtful; see the notes after them.", "values": {"sites": {"La": {"Vzz_1e21_V_per_m2": 10.8, "asymmetry": 0.43, "Vzz_axis": "along c", "isotope": "139La", "quadrupole_coupling_size_MHz": 54.0, "highest_NQR_line_MHz": 11.3}, "Ni": {"Vzz_1e21_V_per_m2": -1.46, "asymmetry": 0.48, "isotope": "61Ni", "quadrupole_coupling_size_MHz": 5.72, "highest_NQR_line_MHz": 2.97}, "Zn1": {"Vzz_1e21_V_per_m2": 8.29, "asymmetry": 0.58, "isotope": "67Zn", "quadrupole_coupling_size_MHz": 24.5, "highest_NQR_line_MHz": 6.93}, "Zn2": {"Vzz_1e21_V_per_m2": 6.44, "asymmetry": 0.31, "isotope": "67Zn", "quadrupole_coupling_size_MHz": 19.0, "highest_NQR_line_MHz": 5.6}, "Zn3": {"Vzz_1e21_V_per_m2": 5.71, "asymmetry": 0.57, "isotope": "67Zn", "quadrupole_coupling_size_MHz": 16.8, "highest_NQR_line_MHz": 4.78}}}, "structure": {"cell": {"a": 5.11, "b": 9.269, "c": 15.572}, "sites": [["La", "8i", 0, 0, 0.3564], ["Ni", "16m", 0, 0.1557, 0.1266], ["Zn", "4a", 0, 0, 0], ["Zn", "8e", 0.25, 0.25, 0], ["Zn", "8f", 0.25, 0.25, 0.25]], "relaxed_in": "r²SCAN", "starting_structure": "a calculated one from the Alexandria database"}, "ground_state": {"method": "r²SCAN", "program": "our DFT code", "energy_above_hull_meV_per_atom": 51, "magnetic_order": "none"}, "notes_on_the_results": {"notes": ["At Ni, Zn1, Zn2 and Zn3, a coarser mesh of k-points may change the gradient by up to a quarter, or by 0.04 × 10²¹ V/m² where it is small."]}, "run_times": {"this_property": ["Our DFT code, r²SCAN single point with electric field gradients (11 atoms, 1,029 k-points): 23 s on 16 vCPUs (AMD EPYC).", "Our DFT code, r²SCAN single point with electric field gradients (11 atoms, 480 k-points): 57 s on 4 vCPUs (AMD EPYC).", "Together these used 9.9 vCPU-minutes."]}}